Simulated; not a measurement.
{"formula": "MgGaAlO4", "space_group": "P4_122", "property": "infrared spectrum", "method": {"name": "r²SCAN, from the harmonic vibrations at Γ and the Born charges", "program": "dft", "known_error": "In our tests of r²SCAN on 200 measured infrared and Raman lines of 41 crystals, half of the frequencies were within 1.6% and nine in ten within 7%, soft ones worst, but no intensity was compared with a measurement."}, "notes": ["By symmetry, the optical modes are 9A1 + 10B1 + 11B2, seen in Raman spectra alone; 11A2, seen in infrared spectra alone; and 20E, seen in both Raman and infrared spectra.", "Only a few kinds of bond are examined in naming a mode's motion, so it may also stretch others.", "The lines are at their harmonic, transverse frequencies. Stability away from Γ wasn't calculated. Intensities are areas, averaged over directions and for a mole of the formula as it's written. A relative one has the largest as 100, and is null where symmetry forbids the line. Brackets give the direction of the field that is absorbed. Only the main shares of the kinetic energy are given.", "The remaining notes are on the crystal's structure and ground state.", "The gap in r²SCAN is typically 20 to 30% too narrow, by our tests."], "structure": {"cell": {"a": 5.769, "c": 8.107}, "sites": [["Mg", "4a", 0, 0.2483, 0], ["Ga", "4c", 0.254, 0.254, 0.375], ["Al", "4b", 0.5, 0.2478, 0], ["O", "8d", 0.0183, 0.2653, 0.7474], ["O", "8d", 0.2648, 0.4854, 0.985]], "relaxed_in": "r²SCAN", "starting_structure": "a calculated one from the Open Quantum Materials Database"}, "values": {"infrared_active_lines": 31, "strongest_line_cm-1": 464, "its_intensity_km_per_mol": 1160, "total_intensity_km_per_mol": 4796, "highest_polar_longitudinal_frequency_cm-1": 808, "lines": [{"frequency_cm-1": 169, "symmetry": "B1", "relative_intensity": null, "raman_active": true, "kinetic_energy": "Ga 65%, O 17%"}, {"frequency_cm-1": 171, "symmetry": "A1", "relative_intensity": null, "raman_active": true, "kinetic_energy": "Ga 65%, O 16%"}, {"frequency_cm-1": 191, "symmetry": "B2", "relative_intensity": null, "raman_active": true, "kinetic_energy": "Ga 73%"}, {"frequency_cm-1": 194, "symmetry": "A2 (∥ c)", "relative_intensity": 0, "raman_active": false, "kinetic_energy": "Ga 72%"}, {"frequency_cm-1": 211, "symmetry": "B1", "relative_intensity": null, "raman_active": true, "kinetic_energy": "Ga 85%, O 15%"}, {"frequency_cm-1": 216, "symmetry": "E (⊥ c)", "relative_intensity": 0, "raman_active": true, "kinetic_energy": "Ga 84%"}, {"frequency_cm-1": 218, "symmetry": "E (⊥ c)", "relative_intensity": 0, "raman_active": true, "kinetic_energy": "Ga 82%"}, {"frequency_cm-1": 221, "symmetry": "B2", "relative_intensity": null, "raman_active": true, "kinetic_energy": "O 35%, Mg 29%, Al 21%"}, {"frequency_cm-1": 224, "symmetry": "A2 (∥ c)", "relative_intensity": 0, "raman_active": false, "kinetic_energy": "O 33%, Mg 26%, Al 24%"}, {"frequency_cm-1": 238, "symmetry": "E (⊥ c)", "relative_intensity": 0, "raman_active": true, "kinetic_energy": "Mg 43%, Al 28%, O 20%"}, {"frequency_cm-1": 242, "symmetry": "B1", "relative_intensity": null, "raman_active": true, "kinetic_energy": "Mg 52%, Al 29%, O 17%"}, {"frequency_cm-1": 245, "symmetry": "A2 (∥ c)", "relative_intensity": 6, "raman_active": false, "kinetic_energy": "Ga 44%, O 29%, Mg 18%"}, {"frequency_cm-1": 248, "symmetry": "E (⊥ c)", "relative_intensity": 11, "raman_active": true, "kinetic_energy": "Ga 44%, O 27%, Mg 15%"}, {"frequency_cm-1": 317, "symmetry": "E (⊥ c)", "relative_intensity": 0, "raman_active": true, "kinetic_energy": "Mg 48%, Al 32%, O 19%"}, {"frequency_cm-1": 333, "symmetry": "A2 (∥ c)", "relative_intensity": 0, "raman_active": false, "kinetic_energy": "O 63%, Mg 21%, Al 16%"}, {"frequency_cm-1": 334, "symmetry": "B2", "relative_intensity": null, "raman_active": true, "kinetic_energy": "Mg 50%, O 38%"}, {"frequency_cm-1": 335, "symmetry": "E (⊥ c)", "relative_intensity": 0, "raman_active": true, "kinetic_energy": "O 56%, Al 23%, Mg 20%"}, {"frequency_cm-1": 351, "symmetry": "A1", "relative_intensity": null, "raman_active": true, "kinetic_energy": "O 52%, Mg 36%"}, {"frequency_cm-1": 366, "symmetry": "E (⊥ c)", "relative_intensity": 0, "raman_active": true, "kinetic_energy": "O 75%, Al 15%"}, {"frequency_cm-1": 371, "symmetry": "A1", "relative_intensity": null, "raman_active": true, "kinetic_energy": "O 50%, Mg 33%"}, {"frequency_cm-1": 375, "symmetry": "B1", "relative_intensity": null, "raman_active": true, "kinetic_energy": "O 46%, Ga 24%, Al 22%"}, {"frequency_cm-1": 378, "symmetry": "A2 (∥ c)", "relative_intensity": 3, "raman_active": false, "kinetic_energy": "O 69%, Mg 23%"}, {"frequency_cm-1": 383, "symmetry": "B2", "relative_intensity": null, "raman_active": true, "kinetic_energy": "O 86%"}, {"frequency_cm-1": 392, "symmetry": "B2", "relative_intensity": null, "raman_active": true, "kinetic_energy": "Al 51%, O 25%, Mg 23%"}, {"frequency_cm-1": 395, "symmetry": "E (⊥ c)", "relative_intensity": 0, "raman_active": true, "kinetic_energy": "O 87%"}, {"frequency_cm-1": 399, "symmetry": "A1", "relative_intensity": null, "raman_active": true, "kinetic_energy": "Al 46%, O 41%"}, {"frequency_cm-1": 438, "symmetry": "B2", "relative_intensity": null, "raman_active": true, "kinetic_energy": "O 62%, Al 20%"}, {"frequency_cm-1": 446, "symmetry": "A2 (∥ c)", "relative_intensity": 19, "raman_active": false, "kinetic_energy": "O 78%, Mg 17%"}, {"frequency_cm-1": 446, "symmetry": "B1", "relative_intensity": null, "raman_active": true, "kinetic_energy": "O 73%, Mg 18%"}, {"frequency_cm-1": 449, "symmetry": "E (⊥ c)", "relative_intensity": 4, "raman_active": true, "kinetic_energy": "O 75%, Mg 20%"}, {"frequency_cm-1": 455, "symmetry": "A1", "relative_intensity": null, "raman_active": true, "kinetic_energy": "O 77%"}, {"frequency_cm-1": 464, "symmetry": "E (⊥ c)", "relative_intensity": 100, "raman_active": true, "kinetic_energy": "Mg 53%, O 36%"}, {"frequency_cm-1": 469, "symmetry": "A2 (∥ c)", "relative_intensity": 39, "raman_active": false, "kinetic_energy": "Mg 46%, O 46%"}, {"frequency_cm-1": 483, "symmetry": "E (⊥ c)", "relative_intensity": 53, "raman_active": true, "kinetic_energy": "O 62%, Al 35%", "motion": "stretches Al–O"}, {"frequency_cm-1": 486, "symmetry": "B1", "relative_intensity": null, "raman_active": true, "kinetic_energy": "O 76%, Al 21%", "motion": "stretches Al–O"}, {"frequency_cm-1": 492, "symmetry": "A2 (∥ c)", "relative_intensity": 24, "raman_active": false, "kinetic_energy": "O 44%, Al 42%", "motion": "stretches Al–O"}, {"frequency_cm-1": 496, "symmetry": "B2", "relative_intensity": null, "raman_active": true, "kinetic_energy": "O 47%, Mg 44%"}, {"frequency_cm-1": 505, "symmetry": "E (⊥ c)", "relative_intensity": 23, "raman_active": true, "kinetic_energy": "O 73%, Al 19%"}, {"frequency_cm-1": 516, "symmetry": "E (⊥ c)", "relative_intensity": 0, "raman_active": true, "kinetic_energy": "Al 46%, Mg 23%, O 18%"}, {"frequency_cm-1": 521, "symmetry": "B1", "relative_intensity": null, "raman_active": true, "kinetic_energy": "O 90%"}, {"frequency_cm-1": 524, "symmetry": "A2 (∥ c)", "relative_intensity": 4, "raman_active": false, "kinetic_energy": "Al 52%, O 28%"}, {"frequency_cm-1": 535, "symmetry": "E (⊥ c)", "relative_intensity": 2, "raman_active": true, "kinetic_energy": "O 92%", "motion": "stretches Al–O"}, {"frequency_cm-1": 544, "symmetry": "E (⊥ c)", "relative_intensity": 1, "raman_active": true, "kinetic_energy": "O 88%"}, {"frequency_cm-1": 561, "symmetry": "B2", "relative_intensity": null, "raman_active": true, "kinetic_energy": "O 95%"}, {"frequency_cm-1": 577, "symmetry": "A1", "relative_intensity": null, "raman_active": true, "kinetic_energy": "O 96%"}, {"frequency_cm-1": 582, "symmetry": "B1", "relative_intensity": null, "raman_active": true, "kinetic_energy": "O 93%", "motion": "stretches Ga–O"}, {"frequency_cm-1": 585, "symmetry": "E (⊥ c)", "relative_intensity": 42, "raman_active": true, "kinetic_energy": "O 65%, Al 18%"}, {"frequency_cm-1": 593, "symmetry": "A2 (∥ c)", "relative_intensity": 25, "raman_active": false, "kinetic_energy": "O 74%, Al 18%", "motion": "stretches Al–O and Ga–O"}, {"frequency_cm-1": 597, "symmetry": "B1", "relative_intensity": null, "raman_active": true, "kinetic_energy": "O 79%"}, {"frequency_cm-1": 604, "symmetry": "A1", "relative_intensity": null, "raman_active": true, "kinetic_energy": "O 77%"}, {"frequency_cm-1": 621, "symmetry": "A1", "relative_intensity": null, "raman_active": true, "kinetic_energy": "O 92%", "motion": "stretches Ga–O and Al–O"}, {"frequency_cm-1": 624, "symmetry": "B2", "relative_intensity": null, "raman_active": true, "kinetic_energy": "O 61%, Al 30%", "motion": "stretches Al–O"}, {"frequency_cm-1": 629, "symmetry": "A2 (∥ c)", "relative_intensity": 15, "raman_active": false, "kinetic_energy": "O 87%", "motion": "stretches Ga–O"}, {"frequency_cm-1": 630, "symmetry": "B2", "relative_intensity": null, "raman_active": true, "kinetic_energy": "Al 40%, O 37%, Mg 21%"}, {"frequency_cm-1": 633, "symmetry": "E (⊥ c)", "relative_intensity": 34, "raman_active": true, "kinetic_energy": "O 82%", "motion": "stretches Al–O and Ga–O"}, {"frequency_cm-1": 644, "symmetry": "E (⊥ c)", "relative_intensity": 4, "raman_active": true, "kinetic_energy": "O 89%", "motion": "stretches Al–O and Ga–O"}, {"frequency_cm-1": 664, "symmetry": "B1", "relative_intensity": null, "raman_active": true, "kinetic_energy": "O 95%", "motion": "stretches Ga–O and Al–O"}, {"frequency_cm-1": 718, "symmetry": "E (⊥ c)", "relative_intensity": 0, "raman_active": true, "kinetic_energy": "O 88%", "motion": "stretches Ga–O and Al–O"}, {"frequency_cm-1": 747, "symmetry": "B2", "relative_intensity": null, "raman_active": true, "kinetic_energy": "O 99%", "motion": "stretches Ga–O"}, {"frequency_cm-1": 762, "symmetry": "E (⊥ c)", "relative_intensity": 0, "raman_active": true, "kinetic_energy": "O 88%", "motion": "stretches Ga–O"}, {"frequency_cm-1": 762, "symmetry": "A1", "relative_intensity": null, "raman_active": true, "kinetic_energy": "O 100%", "motion": "stretches Ga–O"}]}, "ground_state": {"method": "r²SCAN", "program": "dft", "energy_above_hull_meV_per_atom": 0, "magnetic_order": "none"}, "notes_on_the_results": {"notes": ["The Born charges, as means over directions and each element's atoms, are 2.04 for Mg, 2.84 for Ga, 3.04 for Al and −1.98 for O. A line's dipole needn't follow from the mean Born charges, since their principal values run from −2.47 to −1.62 for O."]}, "run_times": {"this_property": ["r²SCAN DFPT Γ-point phonons, permittivity and Born charges with their ground state (28 atoms, 36 k-points, further k-points of its own for the field's response): 7 s on one H100 GPU."]}}